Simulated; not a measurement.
{"formula": "Li6Pu2O7", "space_group": "P-1", "property": "electric field gradients and quadrupole couplings", "method": {"name": "r²SCAN+U (U = 1 eV on Pu)", "program": "dft", "known_error": "In our tests on 74 crystals, none a known magnet or with a U, 83 quadrupole couplings lay typically 10% from the measured ones, but small ones can be far off, and in four salts with nearly degenerate d orbitals Fe's Mössbauer splittings were mostly 1.6 to 3 times too large."}, "notes": ["The gradients are for atoms at rest. Vzz is the tensor's principal value of largest size. A coupling is the size of eQVzz/h, for the isotope's tabulated quadrupole moment Q (Stone, IAEA, INDC(NDS)-0833, 2021). A site's number counts its element's sites in the structure's order.", "Spin–orbit coupling is left out, which can move the gradients at and beside Pu. In our tests it moved some heavy elements' by next to nothing, and Bi's in Bi₂Se₃ by over half.", "The gradients are those of the magnetic state, whose order, uneven filling of the orbitals or slight distortion can give a site a gradient or an asymmetry that the structure's symmetry forbids. Where it makes a site's atoms differ, the largest is given. An NQR line leaves out the hyperfine field of that order, which would split it.", "The remaining notes are on the crystal's structure and ground state.", "With spin–orbit coupling a gap in r²SCAN+U is usually too narrow, so it needn't be nearer the real one than the gap without.", "r²SCAN+U can choose the wrong magnetic order, or give one to a crystal that really has none."], "caution": "Some of these results are doubtful; see the notes after them.", "values": {"sites": {"Li1": {"Vzz_1e21_V_per_m2": -0.22, "asymmetry": 0.61, "Vzz_axis": "towards a neighbouring O", "isotope": "7Li", "quadrupole_coupling_size_MHz": 0.209, "highest_NQR_line_MHz": 0.111}, "Li2": {"Vzz_1e21_V_per_m2": 0.26, "asymmetry": 0.54, "Vzz_axis": "at 78° to its shortest bond (to O)", "isotope": "7Li", "quadrupole_coupling_size_MHz": 0.252, "highest_NQR_line_MHz": 0.132}, "Li3": {"Vzz_1e21_V_per_m2": -0.141, "asymmetry": 0.98, "isotope": "7Li", "quadrupole_coupling_size_MHz": 0.136, "highest_NQR_line_MHz": 0.078}, "Pu": {"Vzz_1e21_V_per_m2": null}, "O1": {"Vzz_1e21_V_per_m2": 0.89, "asymmetry": 0.19, "isotope": "17O", "quadrupole_coupling_size_MHz": 0.548, "highest_NQR_line_MHz": 0.163}, "O2": {"Vzz_1e21_V_per_m2": 0.31, "asymmetry": 0.94, "isotope": "17O", "quadrupole_coupling_size_MHz": 0.193, "highest_NQR_line_MHz": 0.051}, "O3": {"Vzz_1e21_V_per_m2": -0.9, "asymmetry": 0.25, "isotope": "17O", "quadrupole_coupling_size_MHz": 0.554, "highest_NQR_line_MHz": 0.164}, "O4": {"Vzz_1e21_V_per_m2": 0.78, "asymmetry": 0.6, "isotope": "17O", "quadrupole_coupling_size_MHz": 0.485, "highest_NQR_line_MHz": 0.137}}}, "structure": {"cell": {"a": 5.915, "b": 5.653, "c": 5.975, "alpha": 66.95, "beta": 86.42, "gamma": 85.31}, "sites": [["Li", "2i", 0.1713, 0.2116, 0.1607], ["Li", "2i", 0.1284, 0.4158, 0.6641], ["Li", "2i", 0.5291, 0.7682, 0.5719], ["Pu", "2i", 0.3316, 0.7451, 0.0587], ["O", "1a", 0, 0, 0], ["O", "2i", 0.1798, 0.4303, 0.342], ["O", "2i", 0.3399, 0.5044, 0.8359], ["O", "2i", 0.4506, -0.0075, 0.248]], "relaxed_in": "r²SCAN+U (U = 1 eV on Pu)", "starting_structure": "a calculated one from the Open Quantum Materials Database"}, "ground_state": {"method": "r²SCAN+U", "program": "dft", "energy_above_hull_meV_per_atom": 48, "magnetic_order": "antiferromagnetic"}, "notes_on_the_results": {"notes": ["In 10²¹ V/m², Vzz comes out as +45.2 (asymmetry 0.74) at Pu. That isn't given as a value, since the f shell may be partly filled, and this calculation can't be relied on for which of its orbitals are filled.", "Where the asymmetry is near 1, Vzz's sign and axis say little.", "The remaining notes are on the crystal's structure and ground state.", "The crystal's relaxation moved far from the starting structure.", "The ground state's moments on plutonium are the spins alone, without the orbital moments that spin–orbit coupling brings. The real moments on plutonium, and their order, may be quite different, or they may vanish.", "The electrons with a U may settle in several states, and this is the lowest that a search found in this cell."]}, "run_times": {"this_property": ["r²SCAN+U single point with electric field gradients (30 atoms, 120 k-points, spin-polarised): 82 s on 16 vCPUs (Intel Xeon)."]}}